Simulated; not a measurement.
{"formula": "BiCdO3", "space_group": "R3", "property": "refractive index and optical absorption", "method": {"name": "r²SCAN by independent particles, moved to HSE06's gap, without excitons, local fields, phonons or spin–orbit coupling", "program": "dft", "known_error": "In our tests on 54 crystals with direct gaps over 1.2 eV, it missed the refractive index measured below the gap by 3% on average, while Abbe numbers were about a quarter too high, and absorption near the edge was often only half the measured."}, "notes": ["If p, d or f levels of Bi form a band edge, spin–orbit coupling mixes them, which can brighten a weak or forbidden transition, though not one that parity forbids.", "The onsets share the error of HSE06's gap. In our tests on 31 oxides and halides of Zn, Cd, Ga, In, Ge, Sn or Sb, HSE06's gap was nearly always narrower than the measured one, by 0.55 eV on average.", "Coordinates of k are in the reciprocal axes of the conventional cell.", "The remaining notes are on the crystal's structure and ground state.", "The gap of an oxide of Zn, Cd, In or tetravalent Sn in r²SCAN is often half the real one."], "values": {"refractive_index_at_long_wavelengths": 2.37, "electronic_permittivity": 5.63, "refractive_index_at_589_nm": 2.76, "refractive_index_at_589_nm_by_polarisation": {"across c": 2.87, "along c": 2.53}, "birefringence_at_long_wavelengths": 0.153, "birefringence_at_589_nm": 0.347, "abbe_number": null, "onset_of_direct_absorption_at_1_per_μm_eV": 2.37, "onset_above_band_gap_eV": 0.59, "onset_of_direct_absorption_at_10_per_μm_eV": 2.37, "direct_absorption_at_589_nm_per_μm": 0, "efficiency_of_an_ideal_solar_cell_0.5_μm_thick_by_direct_absorption_percent": 10.4}, "structure": {"cell": {"a": 5.816, "c": 14.757}, "sites": [["Bi", "3a", 0, 0, 0], ["Bi", "3a", 0, 0, 0.287], ["Cd", "3a", 0, 0, 0.5045], ["Cd", "3a", 0, 0, 0.7756], ["O", "9b", 0.013, 0.3828, 0.5547], ["O", "9b", 0.023, 0.7338, 0.3811]], "relaxed_in": "r²SCAN", "starting_structure": "a calculated one from the Materials Project"}, "ground_state": {"method": "r²SCAN", "program": "dft", "energy_above_hull_meV_per_atom": 22, "magnetic_order": "none"}, "notes_on_the_results": {"notes": ["Every transition is moved up by 0.74 eV, which makes the least direct gap 2.37 eV, as in HSE06. The band gap in HSE06 is 1.78 eV, and without phonons nothing is absorbed between the two.", "The transition across r²SCAN's least direct gap, at a point near k = (0.36, −0.12, 0.14), is weak: its Kane energy 2|p|²/m is 0.74 eV, as a mean over polarisations (1.1 across c and 0.04 along c). No transition at that point up to 3.0 eV higher has a mean Kane energy of 1 eV. But absorption is strong just above that gap, so the transition across the least direct gap doesn't describe the edge.", "Up to 9 eV, the mean ε₂, smoothed by 0.1 eV, has peaks of 6.1 at 2.5 eV, 3.9 at 4.2 eV, 4.0 at 4.7 eV and 6.6 at 7.2 eV.", "The mean index doesn't rise from 656 nm to 486, where it is 2.61 and 2.55, so it has no Abbe number.", "Sunlight (AM1.5G) offers 20.2 mA/cm² above the band gap of 1.78 eV, of which a film 500 nm thick on a mirror, with no reflection at its front, absorbs 7.8 by direct transitions. With only the radiative loss of a perfect absorber with that gap, a film's efficiency would be 10.4%. With so indirect a gap a real film also absorbs with a phonon's help, as silicon does, and could be far more efficient.", "The remaining notes are on the crystal's structure and ground state.", "Another structure of this formula, one from our own calculations in space group R3 too but with its atoms arranged differently, lies 17 meV per atom below the crystal."]}, "run_times": {"this_property": ["HSE06 single point with band energies (10 atoms, 5×5×5 k-mesh, bands at 5 k-points): 25 s on 16 vCPUs (AMD EPYC).", "r²SCAN single point with independent-particle optics (10 atoms, 5×5×5 k-mesh, 85 bands, k·p interpolation between the k-points): 25 s on 4 vCPUs (AMD EPYC).", "r²SCAN single point with independent-particle optics (10 atoms, 5×5×5 k-mesh, 1 k-point for the optics, 15 empty bands): 11 s on 4 vCPUs (AMD EPYC).", "Together these used 9.1 vCPU-minutes."]}}